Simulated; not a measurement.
{"formula": "V4MoSe9S", "space_group": "R3m", "property": "relaxed structure and formation energy", "method": {"name": "r²SCAN+rVV10", "program": "dft", "known_error": "On layered crystals in our tests, it missed measured formation enthalpies by 0.08 eV per atom and volumes by 1.9% on average. Its competing phases and elements may have used any of our builds. Put on one zero, their energies agreed within 0.13 meV per atom in nine of ten, but about one magnetic run in fifty ended in another state."}, "notes": ["A learned potential took the relaxation's first steps, and DFT finished it. No distortion of lower symmetry was looked for, except any that an order of spins or orbitals brings, so the crystal may be unstable against one.", "The hull is built from a list of measured and predicted phases of these elements, in the same method. Most of those were relaxed by a learned potential and then loosely by DFT, which in a few left the potential's cell as it was.", "In our tests the cohesive energies of 22 transition metals missed by 0.4 eV per atom on average, and a compound carries its elements' errors in proportion.", "A label such as V1 counts that element's sites, in the structure's order.", "The formation energy is relative to bcc V, bcc Mo, trigonal Se and orthorhombic S₈.", "Our list of phases has no other structure of this formula, so none was compared.", "r²SCAN+rVV10 can give a metal moments that are too large, or that the real one lacks, and can choose the wrong order."], "caution": "Some of these results are doubtful; see the notes after them.", "structure": {"cell": {"a": 3.313, "c": 95.708}, "sites": [["V", "3a", 0, 0, 0], ["V", "3a", 0, 0, 0.1993], ["V", "3a", 0, 0, 0.4004], ["V", "3a", 0, 0, 0.5996], ["Mo", "3a", 0, 0, 0.7983], ["Se", "3a", 0, 0, 0.0505], ["Se", "3a", 0, 0, 0.0836], ["Se", "3a", 0, 0, 0.2497], ["Se", "3a", 0, 0, 0.2829], ["Se", "3a", 0, 0, 0.4824], ["Se", "3a", 0, 0, 0.6501], ["Se", "3a", 0, 0, 0.6833], ["Se", "3a", 0, 0, 0.8494], ["Se", "3a", 0, 0, 0.8825], ["S", "3a", 0, 0, 0.4494]], "relaxed_in": "r²SCAN+rVV10", "before_relaxation": {"source": "a calculated one, made by putting other elements into a structure from the Materials Project or the Crystallography Open Database and relaxing it with the learned potential PET-OMat", "space_group": "R3m", "cell": {"a": 3.32, "c": 107.325}, "sites": [["V", "3a", 0, 0, 0], ["V", "3a", 0, 0, 0.1989], ["V", "3a", 0, 0, 0.3999], ["V", "3a", 0, 0, 0.5999], ["Mo", "3a", 0, 0, 0.7984], ["Se", "3a", 0, 0, 0.0516], ["Se", "3a", 0, 0, 0.0816], ["Se", "3a", 0, 0, 0.2516], ["Se", "3a", 0, 0, 0.2816], ["Se", "3a", 0, 0, 0.4808], ["Se", "3a", 0, 0, 0.6517], ["Se", "3a", 0, 0, 0.6816], ["Se", "3a", 0, 0, 0.8506], ["Se", "3a", 0, 0, 0.8805], ["S", "3a", 0, 0, 0.4511]]}}, "values": {"formation_energy_eV_per_atom": -0.85, "energy_above_hull_meV_per_atom": 12, "cohesive_energy_eV_per_atom": 4.39, "band_gap_eV": 0.0, "states_at_fermi_level_per_eV_per_atom": 0.05, "unenhanced_sommerfeld_coefficient_mJ_per_K2_per_mol_of_atoms": 0.12, "density_g_per_cm3": 5.71, "volume_Å3_per_atom": 20.22, "magnetic_order": "ferrimagnetic", "kind_of_order_is_decided_in_this_method": false, "net_moment_μB_per_formula_unit": 0.0, "dimensions_of_bonding": 2, "is_polar": true, "nearest_neighbours_Å": {"Mo–S": 2.43, "V–Se": 2.48, "Mo–Se": 2.54}, "neighbours": {"V1, V2, V3 and V4": "6 Se at 2.48 to 2.49 Å and 6 V at 3.31 Å [VSe₆ trigonal prism]", "Mo": "3 S at 2.43 Å, 3 Se at 2.54 Å and 6 Mo at 3.31 Å [MoS₃Se₃ trigonal prism]", "Se1, Se2, Se3, Se4, Se6, Se7, Se8 and Se9": "3 V at 2.48 to 2.49 Å", "Se5": "3 Mo at 2.54 Å", "S": "3 Mo at 2.43 Å"}, "lowest_mixture_of_other_formulas": [{"formula": "V5Se8", "space_group": "C2/m", "share_of_atoms": 0.456, "formation_energy_eV_per_atom": -0.987, "structure_is_from": "the Materials Project"}, {"formula": "V2Se9", "space_group": "C2/c", "share_of_atoms": 0.228, "formation_energy_eV_per_atom": -0.471, "structure_is_from": "the Materials Project"}, {"formula": "MoSe2", "space_group": "R3m", "share_of_atoms": 0.2, "formation_energy_eV_per_atom": -0.754, "structure_is_from": "the Materials Project"}, {"formula": "V3S4", "space_group": "C2/m", "share_of_atoms": 0.117, "formation_energy_eV_per_atom": -1.323, "structure_is_from": "the Materials Project"}], "energy_above_that_mixture_meV_per_atom": 12}, "notes_on_the_results": {"notes": ["The states at the Fermi level are averaged over about 0.1 eV. Its bands overlap so little that this average may be what gives it most of them, so they and the Sommerfeld coefficient are only rough.", "Through its 6 Se, each V shares edges with 6 V. Through its 3 Se and 3 S, Mo shares edges with 6 Mo.", "The strongest bonds, judged by their lengths, form layers, and the shortest contact between those is Se–S at 3.65 Å.", "The magnetic order is undecided, since the lowest states are too close to rank with confidence. Its opposed V moments are equal, as in an antiferromagnet, and it counts as ferrimagnetic only because no symmetry relates their sites.", "It has no gap, as the valence and conduction bands overlap, by at least 0.06 eV.", "Its bands, in r²SCAN+rVV10, touch or overlap only slightly, and that functional can close a real gap."]}, "run_times": {"relaxation_and_ground_state": ["The learned potential PET-OMat, first guess at the structure, which DFT may not use (15 atoms): 9 s on 4 vCPUs (Intel Xeon).", "r²SCAN+rVV10 single point, 34 runs: from 21 s (15 atoms, 121 k-points, spin-polarised, light settings) to 12 min (30 atoms, 98 k-points, spin-polarised, light settings) on 4 vCPUs, summing to 1.7 h.", "r²SCAN+rVV10 single point, 12 runs (spin-polarised, light settings): from 63 s (15 atoms, 1,600 k-points) to 17 min (60 atoms, 400 k-points) on 16 vCPUs, summing to 43 min.", "r²SCAN+rVV10 single point (15 atoms, 392 k-points, spin-polarised, light settings): 4 s on one H100 GPU.", "r²SCAN+rVV10 relaxation, 2 runs (15 atoms, spin-polarised): 78 s (121 k-points, 4 steps) and 83 s (100 k-points, 8 steps) on 4 vCPUs (Intel Xeon).", "r²SCAN+rVV10 relaxation, 3 runs (15 atoms, spin-polarised, 2 steps): from 25 s to 68 s (both of those: 512 k-points) on 16 vCPUs, summing to 2.1 min.", "r²SCAN+rVV10 relaxation (30 atoms, 256 k-points, spin-polarised, 2 steps): 7 s on one H100 GPU.", "r²SCAN+rVV10 single point with band energies, 2 runs (15 atoms, 512 k-points, spin-polarised): 27 s (bands at 12 k-points) and 1.8 min (bands at 88 k-points) on 16 vCPUs.", "r²SCAN+rVV10 single point with band energies, 2 runs (15 atoms, 512 k-points, spin-polarised): 5 s (bands at 14 k-points) and 5 s (bands at 15 k-points) on one H100 GPU.", "Together these used 19 vCPU-hours and 21 s of an H100."]}}